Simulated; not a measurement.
{"formula": "Ca2CuRh3O8", "space_group": "Cm", "property": "effective masses", "method": {"name": "r²SCAN without spin–orbit coupling or phonons, as the bare bands' conductivity masses, averaged over each edge's carriers at 300 K", "program": "The DFT code and BoltzTraP2 26.3.1", "known_error": "We have no test on magnets or on bands as narrow as its electrons' and holes', whose masses depend strongly on the functional, and whose real carriers often hop as small polarons."}, "notes": ["A carrier's mass is the harmonic mean over directions.", "The distance to the next band is the least at one k-point, among the states within 0.1 eV of the edge.", "The moments are held in their order, which a real crystal may have lost at 300 K. Another order, even of nearly the same energy, can halve or double a heavy mass.", "The remaining notes are on the crystal's structure and ground state.", "r²SCAN binds monovalent Cu in oxides too weakly against divalent Cu and the metal, by about 0.1 eV for each Cu atom in our test against measurement. So it makes Cu₂O unstable against CuO and Cu, though the real one is stable.", "r²SCAN can choose the wrong magnetic order, or give one to a crystal that really has none."], "caution": "Some of these results are doubtful; see the notes after them.", "values": {"electron_mass_mₑ": 7.8, "electron_masses_by_direction_mₑ": {"along b": 3.4, "at 10° from the normal to the bc plane": 16, "at 10° from c": 30}, "electron_density_of_states_mass_mₑ": 6.6, "effective_density_of_conduction_states_at_300_K_per_cm3": 4.2e+20, "distance_to_the_next_conduction_band_of_its_spin_eV": 0.2, "hole_mass_mₑ": 4.4, "hole_masses_by_direction_mₑ": {"at 8° from a": 2.5, "along b": 5.2, "at 8° from the normal to the ab plane": 11}, "hole_density_of_states_mass_mₑ": 4.7, "effective_density_of_valence_states_at_300_K_per_cm3": 2.6e+20, "distance_to_the_next_valence_band_of_its_spin_eV": 0.02}, "structure": {"cell": {"a": 10.469, "b": 6.286, "c": 6.589, "beta": 125.25}, "sites": [["Ca", "2a", 0, 0, 0], ["Ca", "2a", 0.3694, 0, 0.1086], ["Cu", "2a", 0.5632, 0, 0.7154], ["Rh", "2a", 0.0025, 0, 0.4966], ["Rh", "4b", 0.2531, 0.2513, 0.4999], ["O", "2a", 0.2424, 0, 0.6918], ["O", "2a", 0.2635, 0, 0.3161], ["O", "2a", 0.738, 0, 0.6872], ["O", "2a", 0.7651, 0, 0.3114], ["O", "4b", 0.0205, 0.2206, 0.2967], ["O", "4b", 0.4952, 0.2788, 0.7114]], "relaxed_in": "r²SCAN", "starting_structure": "a calculated one from the Alexandria database"}, "ground_state": {"method": "r²SCAN", "program": "dft", "energy_above_hull_meV_per_atom": 69, "magnetic_order": "antiferromagnetic"}, "notes_on_the_results": {"notes": ["HSE06 puts a band edge in another valley, so the masses may differ from these.", "The gap of these bands, 0.17 eV, is well under HSE06's, 0.83, but HSE06 can overstate the gaps of such compounds, so either may be the nearer.", "The real crystal may be a metal, without these band edges.", "The magnetic cell is twice as large as the crystal's primitive cell. That folds the bands, so the next band can be the same one, brought from another wavevector.", "The remaining notes are on the crystal's structure and ground state.", "The crystal's relaxation began in space group R3m with 14 atoms in the primitive cell, and didn't keep that symmetry.", "Without a U, the gap in r²SCAN of a compound with moments on an open d shell can be several times too narrow.", "The ground state leaves out spin–orbit coupling, which is strong on Rh, and can change or remove the moments, and with them the order and any gap."]}, "run_times": {"this_property": ["r²SCAN single point with band energies, 5 runs (28 atoms, 256 k-points, spin-polarised): from 97 s (bands at 50 k-points) to 5.0 min (bands at 320 k-points) on 16 vCPUs (AMD EPYC), summing to 16 min.", "BoltzTraP2, band interpolation and Boltzmann transport (28 atoms, 20 bands, 401 irreducible k-points): 9 s on 4 vCPUs (AMD EPYC).", "Together these used 4.4 vCPU-hours."]}}